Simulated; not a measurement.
{"material": "amorphous B₀.₈Hf₀.₂O₁.₆ on 4H-SiC", "family": "amorphous insulators on GaN and silicon carbide", "design": {"channel": "4H-SiC", "host": "B", "guest": "Hf", "share": 0.2, "nitrogen": 0}, "what": "one periodic stack of amorphous B₀.₈Hf₀.₂O₁.₆ and 4H-SiC(0001), with two interfaces", "formula": "Hf9B36C120H24O84Si120", "method": "Quenched from the melt with the learned potential PET-MAD, and partly relaxed in r²SCAN with the channel's inner planes held. The barriers use this stack's line-up, HSE06 edges for the channel, and dielectric-dependent PBE0 edges for the vibrating glass. The channel is two mirrored halves, whose backs are capped with hydrogen and face each other across a gap.", "check_against_measurements": {"summary": "Barriers for holes were compared with 18 photoemission values from three groups, mostly of simple oxides on GaN. A change of insulator within one group's values was 0.63 eV off, against 1.03 eV for predicting no change, but among the metal oxides alone it was hardly better than predicting no change. Barriers for electrons failed the same check (1.6 eV off, no better than no change), and oxynitrides, the interface's own dipole and the other properties are unchecked.", "properties": {"barrier for holes": {"bar": "missed, with an error in a change of 0.63 eV, where 0.5 was allowed and predicting no change gives 1.03", "least_change_taken_as_resolved": "0.65 eV"}}, "failed": {"barrier for electrons": "an error in a change of 1.63 eV, against a bar of 0.50 and 1.60 for predicting no change"}}, "known_limit": "Against 12 measured cases on GaN and SiC, ten of this method's conduction edges were within about 0.8 eV, as often high as low. MgO's was about 3 eV too low, and that of an oxide of Al and Ti 1.5 eV too high. So a change in the barrier for electrons between insulators was no better than predicting none.", "caveats": ["By our own rule, a cell is partly crystallised if its cations' strongest Bragg peak is over half a perfect crystal's. Glassy ones have 0.15 to 0.4 of it, and some lie between.", "The hybrid's gaps of these glasses can miss those of real films by about 2 eV either way. Silica's is 9.9 eV against a measured 8.9 (Afanas'ev and Stesmans, 2000), and MgO's barriers on GaN are 2.3 eV for holes and 0.1 for electrons, against a measured 1.2 and 2.8 (Supardan and colleagues, 2019)."], "quench_ps": 13.8, "partly_crystallised": false, "strongest_bragg_peak_of_the_cations": 0.156, "barriers_ev": {"electrons": 2.352, "holes": 3.548}, "r2scan_gap_at_one_k_point_ev": 3.021, "largest_force_left_ev_angstrom": 0.298, "structure_from_learned_potential": {"lattice_angstrom": [[9.228, 5.328, 0.0], [-9.228, 5.328, 0.0], [0.0, 0.0, 47.032]], "sites_fractional": [["Si", 0.0002, 0.5053, 0.5824], ["Si", 0.1626, 0.8355, 0.5838], ["Si", 0.9954, 0.0014, 0.5812], ["Si", 0.1684, 0.3383, 0.5832], ["Si", 0.3326, 0.6674, 0.583], ["Si", 0.3309, 0.169, 0.5837], ["Si", 0.507, 0.5083, 0.5834], ["Si", 0.6623, 0.8418, 0.5825], ["Si", 0.5, 0.0007, 0.5815], ["Si", 0.6654, 0.3345, 0.5822], ["Si", 0.8304, 0.669, 0.5818], ["Si", 0.8339, 0.1716, 0.582], ["C", 0.1663, 0.6706, 0.5698], ["C", 0.3316, 0.0018, 0.5704], ["C", 0.1652, 0.169, 0.5694], ["C", 0.3373, 0.5028, 0.5697], ["C", 0.496, 0.8336, 0.5683], ["C", 0.4987, 0.3364, 0.5704], ["C", 0.6678, 0.6751, 0.5693], ["C", 0.8308, 0.0035, 0.5689], ["C", 0.6655, 0.1686, 0.5685], ["C", 0.8325, 0.503, 0.569], ["C", 0.9976, 0.8343, 0.569], ["C", 0.0014, 0.3388, 0.5693], ["Si", 0.1666, 0.6674, 0.5295], ["Si", 0.3328, 0.0001, 0.5297], ["Si", 0.1667, 0.1674, 0.5293], ["Si", 0.3343, 0.5004, 0.5295], ["Si", 0.4991, 0.8329, 0.5288], ["Si", 0.4992, 0.3337, 0.5297], ["Si", 0.6666, 0.6684, 0.5291], ["Si", 0.8326, 0.0005, 0.5289], ["Si", 0.6665, 0.167, 0.5289], ["Si", 0.8334, 0.5004, 0.529], ["Si", 0.9996, 0.8331, 0.529], ["Si", 0.0004, 0.3345, 0.5292], ["C", 0.1667, 0.5, 0.5159], ["C", 0.3333, 0.8333, 0.5159], ["C", 0.1667, 1.0, 0.5159], ["C", 0.3333, 0.3333, 0.5159], ["C", 0.5, 0.6667, 0.5159], ["C", 0.5, 0.1667, 0.5159], ["C", 0.6667, 0.5, 0.5159], ["C", 0.8333, 0.8333, 0.5159], ["C", 0.6667, 1.0, 0.5159], ["C", 0.8333, 0.3333, 0.5159], ["C", 0.0, 0.6667, 0.5159], ["C", 0.0, 0.1667, 0.5159], ["Si", 0.1667, 0.5, 0.4756], ["Si", 0.3333, 0.8333, 0.4756], ["Si", 0.1667, 1.0, 0.4756], ["Si", 0.3333, 0.3333, 0.4756], ["Si", 0.5, 0.6667, 0.4756], ["Si", 0.5, 0.1667, 0.4756], ["Si", 0.6667, 0.5, 0.4756], ["Si", 0.8333, 0.8333, 0.4756], ["Si", 0.6667, 1.0, 0.4756], ["Si", 0.8333, 0.3333, 0.4756], ["Si", 0.0, 0.6667, 0.4756], ["Si", 0.0, 0.1667, 0.4756], ["C", 0.1667, 0.6667, 0.4622], ["C", 0.3333, 0.0, 0.4622], ["C", 0.1667, 0.1667, 0.4622], ["C", 0.3333, 0.5, 0.4622], ["C", 0.5, 0.8333, 0.4622], ["C", 0.5, 0.3333, 0.4622], ["C", 0.6667, 0.6667, 0.4622], ["C", 0.8333, 0.0, 0.4622], ["C", 0.6667, 0.1667, 0.4622], ["C", 0.8333, 0.5, 0.4622], ["C", 0.0, 0.8333, 0.4622], ["C", 0.0, 0.3333, 0.4622], ["Si", 0.1667, 0.6667, 0.4221], ["Si", 0.3333, 0.0, 0.4221], ["Si", 0.1667, 0.1667, 0.4221], ["Si", 0.3333, 0.5, 0.4221], ["Si", 0.5, 0.8333, 0.4221], ["Si", 0.5, 0.3333, 0.4221], ["Si", 0.6667, 0.6667, 0.4221], ["Si", 0.8333, 0.0, 0.4221], ["Si", 0.6667, 0.1667, 0.4221], ["Si", 0.8333, 0.5, 0.4221], ["Si", 0.0, 0.8333, 0.4221], ["Si", 0.0, 0.3333, 0.4221], ["C", 1.0, 0.5, 0.4088], ["C", 0.1667, 0.8333, 0.4088], ["C", 0.0, 0.0, 0.4088], ["C", 0.1667, 0.3333, 0.4088], ["C", 0.3333, 0.6667, 0.4088], ["C", 0.3333, 0.1667, 0.4088], ["C", 0.5, 0.5, 0.4088], ["C", 0.6667, 0.8333, 0.4088], ["C", 0.5, 1.0, 0.4088], ["C", 0.6667, 0.3333, 0.4088], ["C", 0.8333, 0.6667, 0.4088], ["C", 0.8333, 0.1667, 0.4088], ["Si", 1.0, 0.5, 0.3685], ["Si", 0.1667, 0.8333, 0.3685], ["Si", 0.0, 0.0, 0.3685], ["Si", 0.1667, 0.3333, 0.3685], ["Si", 0.3333, 0.6667, 0.3685], ["Si", 0.3333, 0.1667, 0.3685], ["Si", 0.5, 0.5, 0.3685], ["Si", 0.6667, 0.8333, 0.3685], ["Si", 0.5, 1.0, 0.3685], ["Si", 0.6667, 0.3333, 0.3685], ["Si", 0.8333, 0.6667, 0.3685], ["Si", 0.8333, 0.1667, 0.3685], ["C", 0.1667, 0.6667, 0.3551], ["C", 0.3333, 0.0, 0.3551], ["C", 0.1667, 0.1667, 0.3551], ["C", 0.3333, 0.5, 0.3551], ["C", 0.5, 0.8333, 0.3551], ["C", 0.5, 0.3333, 0.3551], ["C", 0.6667, 0.6667, 0.3551], ["C", 0.8333, 0.0, 0.3551], ["C", 0.6667, 0.1667, 0.3551], ["C", 0.8333, 0.5, 0.3551], ["C", 0.0, 0.8333, 0.3551], ["C", 0.0, 0.3333, 0.3551], ["H", 0.1667, 0.6667, 0.3324], ["H", 0.3333, 0.0, 0.3324], ["H", 0.1667, 0.1667, 0.3324], ["H", 0.3333, 0.5, 0.3324], ["H", 0.5, 0.8333, 0.3324], ["H", 0.5, 0.3333, 0.3324], ["H", 0.6667, 0.6667, 0.3324], ["H", 0.8333, 0.0, 0.3324], ["H", 0.6667, 0.1667, 0.3324], ["H", 0.8333, 0.5, 0.3324], ["H", 0.0, 0.8333, 0.3324], ["H", 0.0, 0.3333, 0.3324], ["Si", 0.0001, 0.5044, 0.9988], ["Si", 0.1651, 0.8354, 0.0003], ["Si", 0.0022, 0.0004, 0.0006], ["Si", 0.1673, 0.3337, 0.0008], ["Si", 0.332, 0.6646, 0.9995], ["Si", 0.3313, 0.1645, 0.0002], ["Si", 0.5025, 0.5031, 0.9998], ["Si", 0.6674, 0.8328, 0.9998], ["Si", 0.4957, 0.9963, 0.9994], ["Si", 0.6712, 0.3329, 0.001], ["Si", 0.8318, 0.6682, 0.0005], ["Si", 0.8337, 0.1696, 0.001], ["C", 0.1668, 0.6688, 0.0126], ["C", 0.3333, 0.9998, 0.0138], ["C", 0.1674, 0.168, 0.0141], ["C", 0.3333, 0.4996, 0.0134], ["C", 0.4991, 0.8327, 0.0128], ["C", 0.5011, 0.332, 0.0117], ["C", 0.6669, 0.6679, 0.0144], ["C", 0.8356, 0.0027, 0.0125], ["C", 0.6641, 0.1639, 0.0136], ["C", 0.833, 0.5007, 0.0138], ["C", 0.9988, 0.8332, 0.0142], ["C", 0.0008, 0.3366, 0.0129], ["Si", 0.1666, 0.6672, 0.0531], ["Si", 0.3334, 0.9998, 0.0537], ["Si", 0.1668, 0.1669, 0.0539], ["Si", 0.3335, 0.5002, 0.0535], ["Si", 0.4995, 0.833, 0.0532], ["Si", 0.5002, 0.333, 0.0531], ["Si", 0.6667, 0.667, 0.0537], ["Si", 0.834, 0.0003, 0.0533], ["Si", 0.6657, 0.1659, 0.0538], ["Si", 0.8333, 0.5002, 0.0536], ["Si", 0.9996, 0.8331, 0.0538], ["Si", 0.0003, 0.3342, 0.0534], ["C", 0.1667, 0.5, 0.0668], ["C", 0.3333, 0.8333, 0.0668], ["C", 0.1667, 1.0, 0.0668], ["C", 0.3333, 0.3333, 0.0668], ["C", 0.5, 0.6667, 0.0668], ["C", 0.5, 0.1667, 0.0668], ["C", 0.6667, 0.5, 0.0668], ["C", 0.8333, 0.8333, 0.0668], ["C", 0.6667, 1.0, 0.0668], ["C", 0.8333, 0.3333, 0.0668], ["C", 0.0, 0.6667, 0.0668], ["C", 0.0, 0.1667, 0.0668], ["Si", 0.1667, 0.5, 0.1071], ["Si", 0.3333, 0.8333, 0.1071], ["Si", 0.1667, 1.0, 0.1071], ["Si", 0.3333, 0.3333, 0.1071], ["Si", 0.5, 0.6667, 0.1071], ["Si", 0.5, 0.1667, 0.1071], ["Si", 0.6667, 0.5, 0.1071], ["Si", 0.8333, 0.8333, 0.1071], ["Si", 0.6667, 1.0, 0.1071], ["Si", 0.8333, 0.3333, 0.1071], ["Si", 0.0, 0.6667, 0.1071], ["Si", 0.0, 0.1667, 0.1071], ["C", 0.1667, 0.6667, 0.1205], ["C", 0.3333, 0.0, 0.1205], ["C", 0.1667, 0.1667, 0.1205], ["C", 0.3333, 0.5, 0.1205], ["C", 0.5, 0.8333, 0.1205], ["C", 0.5, 0.3333, 0.1205], ["C", 0.6667, 0.6667, 0.1205], ["C", 0.8333, 0.0, 0.1205], ["C", 0.6667, 0.1667, 0.1205], ["C", 0.8333, 0.5, 0.1205], ["C", 0.0, 0.8333, 0.1205], ["C", 0.0, 0.3333, 0.1205], ["Si", 0.1667, 0.6667, 0.1606], ["Si", 0.3333, 0.0, 0.1606], ["Si", 0.1667, 0.1667, 0.1606], ["Si", 0.3333, 0.5, 0.1606], ["Si", 0.5, 0.8333, 0.1606], ["Si", 0.5, 0.3333, 0.1606], ["Si", 0.6667, 0.6667, 0.1606], ["Si", 0.8333, 0.0, 0.1606], ["Si", 0.6667, 0.1667, 0.1606], ["Si", 0.8333, 0.5, 0.1606], ["Si", 0.0, 0.8333, 0.1606], ["Si", 0.0, 0.3333, 0.1606], ["C", 1.0, 0.5, 0.1739], ["C", 0.1667, 0.8333, 0.1739], ["C", 0.0, 0.0, 0.1739], ["C", 0.1667, 0.3333, 0.1739], ["C", 0.3333, 0.6667, 0.1739], ["C", 0.3333, 0.1667, 0.1739], ["C", 0.5, 0.5, 0.1739], ["C", 0.6667, 0.8333, 0.1739], ["C", 0.5, 1.0, 0.1739], ["C", 0.6667, 0.3333, 0.1739], ["C", 0.8333, 0.6667, 0.1739], ["C", 0.8333, 0.1667, 0.1739], ["Si", 1.0, 0.5, 0.2141], ["Si", 0.1667, 0.8333, 0.2141], ["Si", 0.0, 0.0, 0.2141], ["Si", 0.1667, 0.3333, 0.2141], ["Si", 0.3333, 0.6667, 0.2141], ["Si", 0.3333, 0.1667, 0.2141], ["Si", 0.5, 0.5, 0.2141], ["Si", 0.6667, 0.8333, 0.2141], ["Si", 0.5, 1.0, 0.2141], ["Si", 0.6667, 0.3333, 0.2141], ["Si", 0.8333, 0.6667, 0.2141], ["Si", 0.8333, 0.1667, 0.2141], ["C", 0.1667, 0.6667, 0.2276], ["C", 0.3333, 0.0, 0.2276], ["C", 0.1667, 0.1667, 0.2276], ["C", 0.3333, 0.5, 0.2276], ["C", 0.5, 0.8333, 0.2276], ["C", 0.5, 0.3333, 0.2276], ["C", 0.6667, 0.6667, 0.2276], ["C", 0.8333, 0.0, 0.2276], ["C", 0.6667, 0.1667, 0.2276], ["C", 0.8333, 0.5, 0.2276], ["C", 0.0, 0.8333, 0.2276], ["C", 0.0, 0.3333, 0.2276], ["H", 0.1667, 0.6667, 0.2503], ["H", 0.3333, 0.0, 0.2503], ["H", 0.1667, 0.1667, 0.2503], ["H", 0.3333, 0.5, 0.2503], ["H", 0.5, 0.8333, 0.2503], ["H", 0.5, 0.3333, 0.2503], ["H", 0.6667, 0.6667, 0.2503], ["H", 0.8333, 0.0, 0.2503], ["H", 0.6667, 0.1667, 0.2503], ["H", 0.8333, 0.5, 0.2503], ["H", 0.0, 0.8333, 0.2503], ["H", 0.0, 0.3333, 0.2503], ["O", 0.328, 0.6578, 0.6172], ["O", 0.1005, 0.0229, 0.7109], ["O", 0.6944, 0.6597, 0.6588], ["O", 0.166, 0.3329, 0.9658], ["B", 0.1654, 0.0009, 0.9631], ["O", 0.676, 0.3379, 0.6165], ["O", 0.0409, 0.0035, 0.8009], ["O", 0.7954, 0.539, 0.728], ["O", 0.8603, 0.4968, 0.6689], ["O", 0.7453, 0.0724, 0.7694], ["O", 0.4316, 0.959, 0.9132], ["Hf", 0.8266, 0.4587, 0.8125], ["B", 0.2698, 0.4011, 0.7347], ["O", 0.3679, 0.8005, 0.8745], ["B", 0.8615, 0.6837, 0.7283], ["O", 0.6903, 0.2081, 0.6724], ["B", 0.3408, 0.1875, 0.8364], ["Hf", 0.0237, 0.6825, 0.6505], ["O", 0.8171, 0.2855, 0.791], ["B", 0.1346, 0.2819, 0.9401], ["O", 0.2636, 0.5949, 0.8434], ["B", 0.6819, 0.7437, 0.6794], ["O", 0.2341, 0.2726, 0.7208], ["O", 0.4798, 0.0218, 0.6938], ["B", 0.9404, 0.1432, 0.8597], ["O", 0.1464, 0.8693, 0.7821], ["O", 0.8422, 0.0833, 0.8824], ["O", 0.1678, 0.6508, 0.6651], ["O", 0.2365, 0.1055, 0.7676], ["O", 0.4981, 0.6836, 0.861], ["O", 0.5334, 0.5889, 0.8182], ["O", 0.5482, 0.5367, 0.6181], ["O", 0.1747, 0.3507, 0.6173], ["O", 0.7565, 0.851, 0.9094], ["O", 0.0373, 0.0038, 0.966], ["O", 0.1063, 0.2401, 0.9155], ["O", 0.5683, 0.6927, 0.6972], ["B", 0.3422, 0.6656, 0.9367], ["B", 0.7257, 0.2116, 0.9534], ["O", 0.6553, 0.3498, 0.877], ["O", 0.2639, 0.7111, 0.9207], ["B", 0.5884, 0.0627, 0.6747], ["O", 0.9486, 0.6402, 0.7935], ["O", 0.8104, 0.7615, 0.7423], ["B", 0.5963, 0.5352, 0.8003], ["O", 0.8712, 0.4978, 0.8523], ["O", 0.3821, 0.0998, 0.8219], ["O", 0.5148, 0.992, 0.6161], ["B", 0.1698, 0.5982, 0.8249], ["Hf", 0.9897, 0.2746, 0.7631], ["O", 0.6102, 0.2324, 0.7235], ["O", 0.512, 0.5106, 0.9661], ["O", 0.3212, 0.6542, 0.9655], ["O", 0.3519, 0.5134, 0.6744], ["Hf", 0.798, 0.379, 0.7082], ["B", 0.352, 0.8209, 0.9025], ["B", 0.3506, 0.095, 0.7569], ["B", 0.5331, 0.5906, 0.8474], ["B", 0.0898, 0.7428, 0.7966], ["B", 0.1375, 0.9929, 0.7843], ["B", 0.4876, 0.1127, 0.7156], ["O", 0.984, 0.7595, 0.7115], ["O", 0.6503, 0.144, 0.9298], ["O", 0.082, 0.8852, 0.6702], ["B", 0.9922, 0.2116, 0.6736], ["O", 0.4218, 0.2661, 0.8589], ["O", 0.2962, 0.1305, 0.9656], ["O", 0.8192, 0.179, 0.966], ["B", 0.554, 0.3779, 0.8658], ["O", 0.978, 0.0613, 0.845], ["O", 0.8131, 0.6584, 0.6176], ["O", 0.4846, 0.9906, 0.9644], ["O", 0.6582, 0.821, 0.7674], ["B", 0.3772, 0.695, 0.8597], ["B", 0.8014, 0.9646, 0.8959], ["B", 0.1154, 0.1386, 0.7265], ["O", 0.8336, 0.1809, 0.6163], ["O", 0.6485, 0.8613, 0.6174], ["B", 0.7092, 0.1424, 0.7899], ["O", 0.3592, 0.074, 0.7288], ["Hf", 0.1423, 0.0573, 0.6426], ["O", 0.6008, 0.9593, 0.6592], ["O", 0.4583, 0.1028, 0.7738], ["O", 0.6332, 0.587, 0.7733], ["O", 0.8265, 0.6646, 0.9659], ["B", 0.5892, 0.9367, 0.6305], ["O", 0.1388, 0.8332, 0.6184], ["O", 0.5815, 0.5182, 0.8636], ["O", 0.9876, 0.9948, 0.6158], ["O", 0.6325, 0.4339, 0.8087], ["O", 0.3837, 0.5269, 0.7249], ["O", 0.6723, 0.8299, 0.9659], ["Hf", 0.822, 0.328, 0.6407], ["O", 0.7164, 0.9613, 0.7245], ["B", 0.8042, 0.4377, 0.8775], ["O", 0.3164, 0.1588, 0.6185], ["B", 0.4741, 0.0985, 0.8025], ["O", 0.4429, 0.6454, 0.9235], ["B", 0.0531, 0.8931, 0.6993], ["O", 0.6989, 0.5535, 0.9189], ["O", 0.979, 0.2838, 0.8525], ["B", 0.7052, 0.9465, 0.7531], ["Hf", 0.628, 0.6695, 0.9375], ["O", 0.798, 0.8809, 0.6839], ["O", 0.1964, 0.4062, 0.7577], ["O", 0.0558, 0.463, 0.8158], ["O", 0.9895, 0.5132, 0.9648], ["B", 0.5156, 0.0263, 0.9359], ["B", 0.0326, 0.3281, 0.826], ["O", 0.005, 0.1212, 0.7436], ["B", 0.799, 0.9876, 0.7006], ["O", 0.0049, 0.3411, 0.6648], ["B", 0.0766, 0.1163, 0.8208], ["O", 0.5983, 0.0918, 0.8091], ["O", 0.2235, 0.1968, 0.8295], ["Hf", 0.8344, 0.5132, 0.9384], ["O", 0.1634, 0.8708, 0.9659], ["O", 0.1834, 0.7213, 0.8136], ["O", 0.8801, 0.1284, 0.6919], ["O", 0.0912, 0.1751, 0.6655], ["O", 0.9326, 0.3612, 0.7327], ["O", 0.9968, 0.5116, 0.6182], ["B", 0.6965, 0.7189, 0.7607], ["O", 0.8816, 0.4596, 0.9018], ["B", 0.6796, 0.6168, 0.6314], ["B", 0.4321, 0.5728, 0.698], ["Hf", 0.2141, 0.5072, 0.6469], ["O", 0.6981, 0.3224, 0.9645], ["O", 0.0447, 0.2387, 0.8069]]}, "structure_after_r2scan": {"lattice_angstrom": [[9.228, 5.328, 0.0], [-9.228, 5.328, 0.0], [0.0, 0.0, 47.032]], "sites_fractional": [["Si", 0.0002, 0.5016, 0.5827], ["Si", 0.1623, 0.8321, 0.5842], ["Si", 0.9965, 0.9989, 0.5813], ["Si", 0.1693, 0.3351, 0.5827], ["Si", 0.3332, 0.6642, 0.5831], ["Si", 0.3324, 0.1662, 0.5834], ["Si", 0.5062, 0.5041, 0.5828], ["Si", 0.6629, 0.8372, 0.582], ["Si", 0.5009, 0.9973, 0.5816], ["Si", 0.667, 0.331, 0.5825], ["Si", 0.8302, 0.6657, 0.5819], ["Si", 0.8342, 0.167, 0.5816], ["C", 0.1664, 0.6678, 0.5704], ["C", 0.3321, 0.9983, 0.5707], ["C", 0.1661, 0.1664, 0.5693], ["C", 0.3373, 0.5004, 0.5694], ["C", 0.4963, 0.8305, 0.5682], ["C", 0.5003, 0.3334, 0.5704], ["C", 0.6679, 0.6716, 0.5691], ["C", 0.8316, 0.0, 0.5687], ["C", 0.6659, 0.1655, 0.5686], ["C", 0.833, 0.5003, 0.5694], ["C", 0.9978, 0.8315, 0.5693], ["C", 0.0015, 0.3357, 0.5694], ["Si", 0.1666, 0.6671, 0.5296], ["Si", 0.3327, 0.9992, 0.5297], ["Si", 0.1668, 0.1669, 0.5293], ["Si", 0.3345, 0.5001, 0.5294], ["Si", 0.499, 0.8323, 0.5288], ["Si", 0.4996, 0.3331, 0.5296], ["Si", 0.6668, 0.6679, 0.529], ["Si", 0.8328, 0.9999, 0.5288], ["Si", 0.6664, 0.1665, 0.5289], ["Si", 0.8335, 0.5, 0.5292], ["Si", 0.9995, 0.8325, 0.5292], ["Si", 0.0003, 0.334, 0.5293], ["C", 0.1667, 0.5, 0.5159], ["C", 0.3333, 0.8333, 0.5159], ["C", 0.1667, 1.0, 0.5159], ["C", 0.3333, 0.3333, 0.5159], ["C", 0.5, 0.6667, 0.5159], ["C", 0.5, 0.1667, 0.5159], ["C", 0.6667, 0.5, 0.5159], ["C", 0.8333, 0.8333, 0.5159], ["C", 0.6667, 1.0, 0.5159], ["C", 0.8333, 0.3333, 0.5159], ["C", 0.0, 0.6667, 0.5159], ["C", 0.0, 0.1667, 0.5159], ["Si", 0.1667, 0.5, 0.4756], ["Si", 0.3333, 0.8333, 0.4756], ["Si", 0.1667, 1.0, 0.4756], ["Si", 0.3333, 0.3333, 0.4756], ["Si", 0.5, 0.6667, 0.4756], ["Si", 0.5, 0.1667, 0.4756], ["Si", 0.6667, 0.5, 0.4756], ["Si", 0.8333, 0.8333, 0.4756], ["Si", 0.6667, 1.0, 0.4756], ["Si", 0.8333, 0.3333, 0.4756], ["Si", 0.0, 0.6667, 0.4756], ["Si", 0.0, 0.1667, 0.4756], ["C", 0.1667, 0.6667, 0.4622], ["C", 0.3333, 0.0, 0.4622], ["C", 0.1667, 0.1667, 0.4622], ["C", 0.3333, 0.5, 0.4622], ["C", 0.5, 0.8333, 0.4622], ["C", 0.5, 0.3333, 0.4622], ["C", 0.6667, 0.6667, 0.4622], ["C", 0.8333, 0.0, 0.4622], ["C", 0.6667, 0.1667, 0.4622], ["C", 0.8333, 0.5, 0.4622], ["C", 0.0, 0.8333, 0.4622], ["C", 0.0, 0.3333, 0.4622], ["Si", 0.1667, 0.6667, 0.4221], ["Si", 0.3333, 0.0, 0.4221], ["Si", 0.1667, 0.1667, 0.4221], ["Si", 0.3333, 0.5, 0.4221], ["Si", 0.5, 0.8333, 0.4221], ["Si", 0.5, 0.3333, 0.4221], ["Si", 0.6667, 0.6667, 0.4221], ["Si", 0.8333, 0.0, 0.4221], ["Si", 0.6667, 0.1667, 0.4221], ["Si", 0.8333, 0.5, 0.4221], ["Si", 0.0, 0.8333, 0.4221], ["Si", 0.0, 0.3333, 0.4221], ["C", 1.0, 0.5, 0.4088], ["C", 0.1667, 0.8333, 0.4088], ["C", 0.0, 0.0, 0.4088], ["C", 0.1667, 0.3333, 0.4088], ["C", 0.3333, 0.6667, 0.4088], ["C", 0.3333, 0.1667, 0.4088], ["C", 0.5, 0.5, 0.4088], ["C", 0.6667, 0.8333, 0.4088], ["C", 0.5, 1.0, 0.4088], ["C", 0.6667, 0.3333, 0.4088], ["C", 0.8333, 0.6667, 0.4088], ["C", 0.8333, 0.1667, 0.4088], ["Si", 1.0, 0.5, 0.3685], ["Si", 0.1667, 0.8333, 0.3685], ["Si", 0.0, 0.0, 0.3685], ["Si", 0.1667, 0.3333, 0.3685], ["Si", 0.3333, 0.6667, 0.3685], ["Si", 0.3333, 0.1667, 0.3685], ["Si", 0.5, 0.5, 0.3685], ["Si", 0.6667, 0.8333, 0.3685], ["Si", 0.5, 1.0, 0.3685], ["Si", 0.6667, 0.3333, 0.3685], ["Si", 0.8333, 0.6667, 0.3685], ["Si", 0.8333, 0.1667, 0.3685], ["C", 0.1667, 0.6667, 0.3551], ["C", 0.3333, 0.0, 0.3551], ["C", 0.1667, 0.1667, 0.3551], ["C", 0.3333, 0.5, 0.3551], ["C", 0.5, 0.8333, 0.3551], ["C", 0.5, 0.3333, 0.3551], ["C", 0.6667, 0.6667, 0.3551], ["C", 0.8333, 0.0, 0.3551], ["C", 0.6667, 0.1667, 0.3551], ["C", 0.8333, 0.5, 0.3551], ["C", 0.0, 0.8333, 0.3551], ["C", 0.0, 0.3333, 0.3551], ["H", 0.1667, 0.6667, 0.3324], ["H", 0.3333, 0.0, 0.3324], ["H", 0.1667, 0.1667, 0.3324], ["H", 0.3333, 0.5, 0.3324], ["H", 0.5, 0.8333, 0.3324], ["H", 0.5, 0.3333, 0.3324], ["H", 0.6667, 0.6667, 0.3324], ["H", 0.8333, 0.0, 0.3324], ["H", 0.6667, 0.1667, 0.3324], ["H", 0.8333, 0.5, 0.3324], ["H", 0.0, 0.8333, 0.3324], ["H", 0.0, 0.3333, 0.3324], ["Si", 0.0016, 0.505, 0.9989], ["Si", 0.1653, 0.8342, 0.0003], ["Si", 0.0017, 0.9993, 0.0007], ["Si", 0.1678, 0.3325, 0.0007], ["Si", 0.3331, 0.6635, 0.9998], ["Si", 0.3314, 0.1634, 0.0004], ["Si", 0.5034, 0.5018, 0.9994], ["Si", 0.6678, 0.8324, 1.0], ["Si", 0.4949, 0.9938, 0.9995], ["Si", 0.6711, 0.3324, 0.0007], ["Si", 0.831, 0.667, 0.0013], ["Si", 0.8337, 0.1693, 0.0005], ["C", 0.1682, 0.6686, 0.0127], ["C", 0.3336, 0.9989, 0.0138], ["C", 0.1673, 0.1672, 0.0141], ["C", 0.3341, 0.4981, 0.0132], ["C", 0.4996, 0.8316, 0.0129], ["C", 0.5012, 0.3312, 0.0116], ["C", 0.6661, 0.6669, 0.0146], ["C", 0.8357, 0.0027, 0.0124], ["C", 0.6638, 0.163, 0.0132], ["C", 0.8333, 0.4995, 0.0137], ["C", 0.9987, 0.8322, 0.0142], ["C", 0.0015, 0.336, 0.0125], ["Si", 0.1668, 0.6673, 0.0532], ["Si", 0.3335, 0.9995, 0.0536], ["Si", 0.1667, 0.1668, 0.0538], ["Si", 0.3337, 0.4997, 0.0533], ["Si", 0.4996, 0.8327, 0.0532], ["Si", 0.5002, 0.3328, 0.053], ["Si", 0.6662, 0.6666, 0.0538], ["Si", 0.8341, 0.0005, 0.0532], ["Si", 0.6656, 0.1656, 0.0535], ["Si", 0.8332, 0.4998, 0.0536], ["Si", 0.9996, 0.833, 0.0538], ["Si", 0.0004, 0.3341, 0.0532], ["C", 0.1667, 0.5, 0.0668], ["C", 0.3333, 0.8333, 0.0668], ["C", 0.1667, 1.0, 0.0668], ["C", 0.3333, 0.3333, 0.0668], ["C", 0.5, 0.6667, 0.0668], ["C", 0.5, 0.1667, 0.0668], ["C", 0.6667, 0.5, 0.0668], ["C", 0.8333, 0.8333, 0.0668], ["C", 0.6667, 1.0, 0.0668], ["C", 0.8333, 0.3333, 0.0668], ["C", 0.0, 0.6667, 0.0668], ["C", 0.0, 0.1667, 0.0668], ["Si", 0.1667, 0.5, 0.1071], ["Si", 0.3333, 0.8333, 0.1071], ["Si", 0.1667, 1.0, 0.1071], ["Si", 0.3333, 0.3333, 0.1071], ["Si", 0.5, 0.6667, 0.1071], ["Si", 0.5, 0.1667, 0.1071], ["Si", 0.6667, 0.5, 0.1071], ["Si", 0.8333, 0.8333, 0.1071], ["Si", 0.6667, 1.0, 0.1071], ["Si", 0.8333, 0.3333, 0.1071], ["Si", 0.0, 0.6667, 0.1071], ["Si", 0.0, 0.1667, 0.1071], ["C", 0.1667, 0.6667, 0.1205], ["C", 0.3333, 0.0, 0.1205], ["C", 0.1667, 0.1667, 0.1205], ["C", 0.3333, 0.5, 0.1205], ["C", 0.5, 0.8333, 0.1205], ["C", 0.5, 0.3333, 0.1205], ["C", 0.6667, 0.6667, 0.1205], ["C", 0.8333, 0.0, 0.1205], ["C", 0.6667, 0.1667, 0.1205], ["C", 0.8333, 0.5, 0.1205], ["C", 0.0, 0.8333, 0.1205], ["C", 0.0, 0.3333, 0.1205], ["Si", 0.1667, 0.6667, 0.1606], ["Si", 0.3333, 0.0, 0.1606], ["Si", 0.1667, 0.1667, 0.1606], ["Si", 0.3333, 0.5, 0.1606], ["Si", 0.5, 0.8333, 0.1606], ["Si", 0.5, 0.3333, 0.1606], ["Si", 0.6667, 0.6667, 0.1606], ["Si", 0.8333, 0.0, 0.1606], ["Si", 0.6667, 0.1667, 0.1606], ["Si", 0.8333, 0.5, 0.1606], ["Si", 0.0, 0.8333, 0.1606], ["Si", 0.0, 0.3333, 0.1606], ["C", 1.0, 0.5, 0.1739], ["C", 0.1667, 0.8333, 0.1739], ["C", 0.0, 0.0, 0.1739], ["C", 0.1667, 0.3333, 0.1739], ["C", 0.3333, 0.6667, 0.1739], ["C", 0.3333, 0.1667, 0.1739], ["C", 0.5, 0.5, 0.1739], ["C", 0.6667, 0.8333, 0.1739], ["C", 0.5, 1.0, 0.1739], ["C", 0.6667, 0.3333, 0.1739], ["C", 0.8333, 0.6667, 0.1739], ["C", 0.8333, 0.1667, 0.1739], ["Si", 1.0, 0.5, 0.2141], ["Si", 0.1667, 0.8333, 0.2141], ["Si", 0.0, 0.0, 0.2141], ["Si", 0.1667, 0.3333, 0.2141], ["Si", 0.3333, 0.6667, 0.2141], ["Si", 0.3333, 0.1667, 0.2141], ["Si", 0.5, 0.5, 0.2141], ["Si", 0.6667, 0.8333, 0.2141], ["Si", 0.5, 1.0, 0.2141], ["Si", 0.6667, 0.3333, 0.2141], ["Si", 0.8333, 0.6667, 0.2141], ["Si", 0.8333, 0.1667, 0.2141], ["C", 0.1667, 0.6667, 0.2276], ["C", 0.3333, 0.0, 0.2276], ["C", 0.1667, 0.1667, 0.2276], ["C", 0.3333, 0.5, 0.2276], ["C", 0.5, 0.8333, 0.2276], ["C", 0.5, 0.3333, 0.2276], ["C", 0.6667, 0.6667, 0.2276], ["C", 0.8333, 0.0, 0.2276], ["C", 0.6667, 0.1667, 0.2276], ["C", 0.8333, 0.5, 0.2276], ["C", 0.0, 0.8333, 0.2276], ["C", 0.0, 0.3333, 0.2276], ["H", 0.1667, 0.6667, 0.2503], ["H", 0.3333, 0.0, 0.2503], ["H", 0.1667, 0.1667, 0.2503], ["H", 0.3333, 0.5, 0.2503], ["H", 0.5, 0.8333, 0.2503], ["H", 0.5, 0.3333, 0.2503], ["H", 0.6667, 0.6667, 0.2503], ["H", 0.8333, 0.0, 0.2503], ["H", 0.6667, 0.1667, 0.2503], ["H", 0.8333, 0.5, 0.2503], ["H", 0.0, 0.8333, 0.2503], ["H", 0.0, 0.3333, 0.2503], ["O", 0.3299, 0.6532, 0.6175], ["O", 0.0531, 0.9841, 0.7137], ["O", 0.6816, 0.6277, 0.6597], ["O", 0.1664, 0.3294, 0.9654], ["B", 0.165, 0.9992, 0.963], ["O", 0.6826, 0.331, 0.617], ["O", 0.0404, 0.9951, 0.8034], ["O", 0.7728, 0.5168, 0.7278], ["O", 0.8612, 0.4791, 0.6703], ["O", 0.7127, 0.0512, 0.766], ["O", 0.437, 0.9404, 0.9129], ["Hf", 0.8006, 0.4175, 0.8156], ["B", 0.2472, 0.3701, 0.7343], ["O", 0.3532, 0.7795, 0.874], ["B", 0.8468, 0.6614, 0.7276], ["O", 0.6928, 0.1914, 0.6728], ["B", 0.3317, 0.1515, 0.8326], ["Hf", 0.0219, 0.6687, 0.6521], ["O", 0.8001, 0.2487, 0.7943], ["B", 0.1623, 0.274, 0.9405], ["O", 0.2612, 0.5867, 0.8401], ["B", 0.6732, 0.7141, 0.6801], ["O", 0.2024, 0.2371, 0.7218], ["O", 0.4591, 0.0121, 0.6878], ["B", 0.967, 0.1552, 0.8632], ["O", 0.0952, 0.8299, 0.7807], ["O", 0.8813, 0.1109, 0.8878], ["O", 0.1674, 0.6381, 0.6657], ["O", 0.205, 0.064, 0.7636], ["O", 0.4814, 0.6573, 0.8622], ["O", 0.5433, 0.5817, 0.8205], ["O", 0.545, 0.5277, 0.6175], ["O", 0.1783, 0.3473, 0.6169], ["O", 0.7575, 0.8658, 0.9109], ["O", 0.0367, 0.0023, 0.9659], ["O", 0.157, 0.2281, 0.9165], ["O", 0.5681, 0.6597, 0.7001], ["B", 0.3459, 0.6593, 0.9373], ["B", 0.7231, 0.2112, 0.953], ["O", 0.6137, 0.3332, 0.8864], ["O", 0.2607, 0.6944, 0.9206], ["B", 0.5816, 0.049, 0.6728], ["O", 0.9187, 0.6094, 0.8002], ["O", 0.8077, 0.7465, 0.7424], ["B", 0.5952, 0.5233, 0.8011], ["O", 0.816, 0.418, 0.8559], ["O", 0.3308, 0.0515, 0.8133], ["O", 0.5169, 0.9856, 0.6163], ["B", 0.1607, 0.5867, 0.8231], ["Hf", 0.9697, 0.2556, 0.7646], ["O", 0.575, 0.2143, 0.72], ["O", 0.5181, 0.5078, 0.9654], ["O", 0.3232, 0.6484, 0.9659], ["O", 0.3528, 0.5, 0.6747], ["Hf", 0.7742, 0.3559, 0.708], ["B", 0.3502, 0.8034, 0.9025], ["B", 0.3112, 0.0445, 0.7516], ["B", 0.5063, 0.5567, 0.8488], ["B", 0.0582, 0.7162, 0.7981], ["B", 0.1155, 0.9665, 0.7842], ["B", 0.4579, 0.0936, 0.7105], ["O", 0.9647, 0.7291, 0.7092], ["O", 0.6422, 0.136, 0.9305], ["O", 0.084, 0.8741, 0.6716], ["B", 0.0036, 0.1943, 0.6721], ["O", 0.4419, 0.2059, 0.8517], ["O", 0.2958, 0.1286, 0.9657], ["O", 0.8181, 0.1801, 0.9655], ["B", 0.5156, 0.3295, 0.8672], ["O", 0.9843, 0.0612, 0.8476], ["O", 0.8105, 0.6523, 0.6179], ["O", 0.478, 0.979, 0.9646], ["O", 0.6482, 0.8071, 0.764], ["B", 0.3668, 0.6773, 0.8592], ["B", 0.8212, 0.986, 0.8999], ["B", 0.0839, 0.1057, 0.729], ["O", 0.8341, 0.1704, 0.6161], ["O", 0.6486, 0.8518, 0.617], ["B", 0.6823, 0.1137, 0.7883], ["O", 0.3252, 0.0433, 0.7231], ["Hf", 0.1479, 0.0373, 0.6412], ["O", 0.5978, 0.9446, 0.6589], ["O", 0.4083, 0.0262, 0.7677], ["O", 0.6313, 0.5795, 0.7744], ["O", 0.8204, 0.6608, 0.9668], ["B", 0.5884, 0.9252, 0.63], ["O", 0.1378, 0.8291, 0.6194], ["O", 0.4984, 0.4473, 0.8645], ["O", 0.9918, 0.9921, 0.6159], ["O", 0.6183, 0.4112, 0.8082], ["O", 0.3726, 0.4873, 0.7252], ["O", 0.6751, 0.8303, 0.9661], ["Hf", 0.8266, 0.3159, 0.6408], ["O", 0.7067, 0.9505, 0.7209], ["B", 0.7586, 0.3838, 0.8831], ["O", 0.3209, 0.1547, 0.6181], ["B", 0.4311, 0.0471, 0.7963], ["O", 0.4528, 0.6482, 0.9244], ["B", 0.0357, 0.8696, 0.6994], ["O", 0.745, 0.597, 0.9159], ["O", 0.0129, 0.2952, 0.8547], ["B", 0.6896, 0.9311, 0.7493], ["Hf", 0.6402, 0.6732, 0.9383], ["O", 0.7848, 0.855, 0.6821], ["O", 0.1725, 0.3882, 0.7558], ["O", 0.0455, 0.4489, 0.8154], ["O", 0.9944, 0.5198, 0.9648], ["B", 0.5131, 0.0132, 0.9363], ["B", 0.0418, 0.3236, 0.8268], ["O", 0.9791, 0.0964, 0.7472], ["B", 0.7941, 0.9683, 0.6978], ["O", 0.0123, 0.323, 0.6637], ["B", 0.0794, 0.1103, 0.8227], ["O", 0.5633, 0.0679, 0.8052], ["O", 0.2281, 0.1881, 0.8318], ["Hf", 0.8423, 0.5185, 0.9387], ["O", 0.1619, 0.8686, 0.9657], ["O", 0.1673, 0.7074, 0.8124], ["O", 0.888, 0.107, 0.6897], ["O", 0.1059, 0.1607, 0.665], ["O", 0.8962, 0.3276, 0.7343], ["O", 0.9966, 0.5042, 0.6189], ["B", 0.6918, 0.707, 0.7602], ["O", 0.844, 0.404, 0.906], ["B", 0.6752, 0.6024, 0.6313], ["B", 0.428, 0.5441, 0.6993], ["Hf", 0.2189, 0.4987, 0.6467], ["O", 0.6981, 0.3244, 0.964], ["O", 0.0483, 0.2302, 0.808]]}, "definitions": "The barrier for holes is the channel's valence edge less the insulator's, and that for electrons is the insulator's conduction edge less the channel's. By our own rule, the glass's valence edge passes over one filled level for every 20 anions, which in oxides usually puts it 0.2 to 0.7 eV under the highest, and with nitrogen can put it further. Its conduction edge passes over up to as many empty levels that are spread over fewer than ten atoms.", "run_times": ["r²SCAN and HSE06 on the channel's crystal (8 atoms): 8 s on 16 vCPUs (Intel Xeon).", "melt, quench and vibrations of the glass with PET-MAD, 6 runs (117 atoms): 2,475 to 3,810 s each on 4 vCPUs (AMD EPYC).", "r²SCAN relaxation of the glass in the DFT code, 6 runs (117 atoms): 193 to 796 s each on 16 vCPUs (AMD EPYC).", "levels of the glass in the DFT code, once with HSE06 and twice with dielectric-dependent PBE0, 6 runs (117 atoms): 282 to 565 s each on 16 vCPUs (AMD EPYC, Intel Xeon).", "melt and quench of the insulator on the channel with PET-MAD, 10 runs (297 atoms): 1,082 to 5,995 s each on 16 vCPUs (AMD EPYC).", "r²SCAN relaxation of the stack in the DFT code, 10 runs (393 atoms): 210 to 457 s each on 16 vCPUs (AMD EPYC, Intel Xeon)."]}